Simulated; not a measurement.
{"formula": "Mg14GaAl", "space_group": "Amm2", "property": "optical response and colour of a metal", "method": {"name": "r²SCAN", "program": "dft", "known_error": "In our tests on 21 metals, its reflectance near 633 nm missed the measured one by 4 percentage points in the median, but by 19 to 28 in copper, TiN and AuAl₂, and in an earlier test by 38 in VN."}, "notes": ["The spectrum is that of independent particles, without local fields or spin–orbit coupling. The free electrons' damping isn't calculated, but taken as 0.1 eV. The transitions between bands are smeared by 0.1 eV, and their lifetimes, which would smooth peaks and dips, are left out.", "A reflectance is a flat surface's at normal incidence, and the colour is that of its mirror reflection in daylight. They and ε are means over polarisations. The film is free-standing and has that mean ε, and the sunlight is AM1.5G. The sphere is far smaller than the wavelength, and a value for a range is a mean over photon energy.", "The lowest plasmon is taken as the first energy at which ε₁ rises through zero with an ε₂ under 2, or under 5 if that zero is sharp. The strongest peak of energy loss can lie far higher. Over 8 eV ε₁ often grazes zero, so the plasmon can be many eV wide, and another zero could have counted. Its energy hasn't been tested against measurement."], "values": {"unscreened_plasma_energy_of_free_electrons_eV": 6.05, "least_unscreened_plasma_energy_over_polarisations_eV": 5.99, "polarisation_of_plasmon_and_onset": "none, as they are those of the mean ε", "lowest_plasmon_eV": 11.48, "interband_onset_eV": null, "reflectance_percent": {"450 nm": 90, "550 nm": 89, "633 nm": 89, "650 nm": 89}, "permittivity_at_633_nm": {"ε1": -34, "ε2": 13}, "interband_ε2": {"0.5 eV": 187, "0.75 eV": 131, "1 eV": 76, "1.25 eV": 45, "1.5 eV": 27, "2 eV": 11, "3 eV": 3.1, "5 eV": 0.59}, "plasmonic_quality_−ε1/ε2_at_633_nm": 2.7, "colour_CIELAB": {"L*": 96, "a*": 0, "b*": 0, "C*": 0}, "sunlight_absorbed_by_an_opaque_piece_percent": 11, "daylight_through_a_10_nm_film_percent": 20, "width_of_hyperbolic_range_eV": 0.0, "absorption_of_a_small_sphere_in_water_um2_per_um3": {"400 to 700 nm": 4.7, "700 to 1350 nm": 1.2}, "mean_interband_ε2_from_800_to_2500_nm": 87}, "structure": {"cell": {"a": 10.11, "b": 6.315, "c": 10.804}, "sites": [["Mg", "2a", 0, 0, 0], ["Mg", "2a", 0, 0, 0.4997], ["Mg", "4c", 0.2531, 0, 0.168], ["Mg", "4c", 0.2525, 0, 0.6677], ["Mg", "4d", 0, 0.2499, 0.252], ["Mg", "4e", 0.5, 0.2497, 0.7476], ["Mg", "8f", 0.2616, 0.2494, 0.9207], ["Ga", "2b", 0.5, 0, 0.0032], ["Al", "2b", 0.5, 0, 0.5029]], "relaxed_in": "r²SCAN", "starting_structure": "a calculated one from the Alexandria database"}, "ground_state": {"method": "r²SCAN", "program": "dft", "energy_above_hull_meV_per_atom": 34, "magnetic_order": "none"}, "notes_on_the_results": {"notes": ["The free electrons' plasma energy is 6.05 eV (6.0 along a, 6.1 along b and 6.0 along c). With the transitions between bands, the lowest plasmon lies at 11.48 eV, where the mean ε₁ rises through zero and ε₂, with the free electrons' part, is 0.06.", "The mean ε₂ of the transitions between bands is already over 1 at 0.3 eV, the lowest energy that is looked at, so no onset is given. But it falls under 1 higher up. Counting only energies below 5 eV, it stays there longest from 4.31 eV, and that stretch lasts up to 20 eV, as far as is looked. A clear window, in which it stays under 1 just above the plasmon, is looked for only where the plasmon lies under 5 eV.", "The absorption of a small sphere of it in water has no strong, clear peak between 0.5 and 5 eV, but rises to 235 μm² per μm³ by 5 eV. The sphere's plasmon needs ε₁ near −3.5 and a small ε₂."]}, "run_times": {"this_property": ["r²SCAN single point with independent-particle optics (16 atoms, 180 k-points, 182 bands, k·p interpolation between the k-points): 93 s on 16 vCPUs (Intel Xeon)."]}}